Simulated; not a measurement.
{"formula": "SeO2", "space_group": "P4_2/mbc", "property": "infrared spectrum", "method": {"name": "r²SCAN+rVV10, from the harmonic vibrations at Γ and the Born charges, with the response to a field in r²SCAN", "program": "dft", "known_error": "In our tests of r²SCAN on 200 measured infrared and Raman lines of 41 crystals, half of the frequencies were within 1.6% and nine in ten within 7%, soft ones worst, but no intensity was compared with a measurement."}, "notes": ["By symmetry, the optical modes are 5A1g + 6B1g + 5B2g + 7Eg, seen in Raman spectra alone; 3A2u + 10Eu, seen in infrared spectra alone; and 3A1u + 6A2g + 4B1u + 3B2u, seen in neither.", "The lines are at their harmonic, transverse frequencies. Stability away from Γ wasn't calculated. Only some are described one by one, mostly the strongest. Intensities are areas, averaged over directions and for a mole of the formula as it's written. A relative one has the largest as 100, and is null where symmetry forbids the line. Brackets give the direction of the field that is absorbed. Only the main shares of the kinetic energy are given. A line with no motion named may still stretch bonds.", "The remaining notes are on the crystal's structure and ground state.", "The gap in r²SCAN+rVV10 is typically 20 to 30% too narrow, by our tests."], "caution": "Some of these results are doubtful; see the notes after them.", "values": {"infrared_active_lines": 13, "strongest_line_cm-1": 504, "its_intensity_km_per_mol": 581, "total_intensity_km_per_mol": 2321, "highest_polar_longitudinal_frequency_cm-1": 945, "lines": [{"frequency_cm-1": 49, "symmetry": "Eg", "relative_intensity": null, "raman_active": true, "kinetic_energy": "Se 75%, O 25%"}, {"frequency_cm-1": 139, "symmetry": "A2u (∥ c)", "relative_intensity": 9, "raman_active": false, "kinetic_energy": "O 100%"}, {"frequency_cm-1": 270, "symmetry": "A2u (∥ c)", "relative_intensity": 76, "raman_active": false, "kinetic_energy": "O 75%, Se 25%"}, {"frequency_cm-1": 287, "symmetry": "Eu (⊥ c)", "relative_intensity": 28, "raman_active": false, "kinetic_energy": "O 55%, Se 45%"}, {"frequency_cm-1": 504, "symmetry": "A2u (∥ c)", "relative_intensity": 100, "raman_active": false, "kinetic_energy": "O 97%", "motion": "stretches Se–O"}, {"frequency_cm-1": 599, "symmetry": "Eu (⊥ c)", "relative_intensity": 28, "raman_active": false, "kinetic_energy": "O 76%, Se 24%", "motion": "stretches Se–O"}, {"frequency_cm-1": 704, "symmetry": "Eu (⊥ c)", "relative_intensity": 100, "raman_active": false, "kinetic_energy": "O 92%", "motion": "stretches Se–O"}, {"frequency_cm-1": 892, "symmetry": "Eu (⊥ c)", "relative_intensity": 52, "raman_active": false, "kinetic_energy": "O 86%", "motion": "stretches Se–O"}, {"frequency_cm-1": 937, "symmetry": "Eu (⊥ c)", "relative_intensity": 3, "raman_active": false, "kinetic_energy": "O 85%, Se 15%", "motion": "stretches Se–O"}], "all_absorbing_lines_cm-1": [95, 136, 139, 177, 268, 270, 287, 342, 504, 599, 704, 892, 937], "their_relative_intensities": [0, 0, 9, 1, 1, 76, 28, 2, 100, 28, 100, 52, 3]}, "structure": {"cell": {"a": 8.283, "c": 5.065}, "sites": [["Se", "8h", 0.1352, 0.207, 0], ["O", "8g", 0.3622, 0.8622, 0.25], ["O", "8h", 0.0586, 0.8278, 0]], "relaxed_in": "r²SCAN+rVV10", "starting_structure": "a measured one from the Crystallography Open Database"}, "ground_state": {"method": "r²SCAN+rVV10", "program": "dft", "energy_above_hull_meV_per_atom": 0, "magnetic_order": "none"}, "notes_on_the_results": {"notes": ["The second strongest line, at 704 cm⁻¹, is 100% as strong as the strongest, so a small error could make them change places.", "The Born charges, as means over directions and each element's atoms, are 3.62 for Se and −1.81 for O."]}, "run_times": {"this_property": ["r²SCAN+rVV10 finite-difference Γ-point phonons with their ground state (24 atoms, 24 k-points): 2.8 min on 16 vCPUs (AMD EPYC).", "r²SCAN DFPT permittivity and Born charges with their ground state (24 atoms, 24 k-points, 96-point k-mesh for the field's response in a reduced basis): 64 s on 16 vCPUs (AMD EPYC).", "Together these used 61 vCPU-minutes."]}}